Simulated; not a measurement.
{"formula": "NiFe(BO3)2", "space_group": "R-3", "property": "magnetic ordering temperature, exchange couplings and magnons", "method": {"name": "r²SCAN linear response, with a classical Monte Carlo", "program": "The DFT code and UppASD 6.0.2"}, "notes": ["The spins are turned slightly, with all the electrons free to relax, and the energy is mapped on E = −Σ J e·e over pairs of unit vectors, so a positive J favours parallel spins.", "The response leaves out the U with which the crystal was relaxed.", "The Curie–Weiss temperature is much rougher than an ordering temperature, and can have the wrong sign where couplings compete.", "A coupling's neighbours are the number of such pairs that an atom of its first site has, on average.", "The remaining notes are on the crystal's structure and ground state.", "r²SCAN+U can choose the wrong magnetic order, or give one to a crystal that really has none."], "caution": "Some of these results are doubtful; see the notes after them.", "values": {"curie_temperature_K": 151, "mean_field_temperature_K": 227, "curie_weiss_temperature_K": 163, "model_keeps_the_order": true, "magnon_bandwidth_meV": 134, "spin_wave_stiffness_meV_Å2": 54, "exchange_stiffness_pJ_per_m": 1.5, "mean_spins_with_what_they_induce_μB": {"Ni": 1.52, "Fe": 4.48}, "chief_couplings": [{"pair": "Ni–Fe", "distance_Å": 3.58, "neighbours": 6, "J_meV": 11.0}, {"pair": "Ni–Fe", "distance_Å": 5.83, "neighbours": 6, "J_meV": 1.6}, {"pair": "Ni–Ni", "distance_Å": 4.6, "neighbours": 6, "J_meV": -3.6}, {"pair": "Ni–Ni", "distance_Å": 5.49, "neighbours": 6, "J_meV": -1.0}, {"pair": "Ni–Ni", "distance_Å": 7.16, "neighbours": 6, "J_meV": -2.5}, {"pair": "Fe–Fe", "distance_Å": 4.6, "neighbours": 6, "J_meV": 0.5}, {"pair": "Fe–Fe", "distance_Å": 7.16, "neighbours": 6, "J_meV": -0.7}]}, "structure": {"cell": {"a": 4.598, "c": 14.407}, "sites": [["Ni", "3a", 0, 0, 0], ["Fe", "3b", 0, 0, 0.5], ["B", "6c", 0, 0, 0.2499], ["O", "18f", 0.0031, 0.3001, 0.2495]], "relaxed_in": "r²SCAN+U (U = 2.4 eV on Ni and 2.5 eV on Fe)", "starting_structure": "a calculated one from the Open Quantum Materials Database"}, "ground_state": {"method": "r²SCAN+U", "program": "dft", "energy_above_hull_meV_per_atom": 51, "magnetic_order": "ferromagnetic"}, "notes_on_the_results": {"notes": ["An oxide or a halide without a gap is often a false metal, whose couplings can be far from the real crystal's.", "In this calculation it is a metal.", "All of one atom's couplings add up to: Ni +36.8, Fe +75.8 meV. The model fades them out between 12 and 24 Å, and each sum is of the faded ones, though the chief couplings are given whole.", "In the model this order is stable against every small turn, so no spiral, canting or other order lies lower.", "Couplings that oppose this order cancel 32% of those that favour it. The Monte Carlo's figure is sensitive to errors in that share.", "The magnons are from linear spin-wave theory without anisotropy. The higher magnons would be broadened by the electrons' spin flips.", "The response is on a k-mesh of 1,331 points, with a smearing of 0.1 eV.", "A metal's distant couplings converge slowly. In our test on 142 metals of up to 16 atoms, by the force theorem, a k-mesh 1.5 times as fine, with the couplings faded out by 36 Å, changed the mean-field temperature by a median 1%. It changed those stiffnesses and magnon speeds that we would give as values by a median 3%, and one in ten by over 14%, and it reversed the order's stability against small turns in 9 of the metals.", "The remaining notes are on the crystal's structure and ground state.", "The Fe ions lie on a symmetry axis and, by a rough count from the net moment, may have their d level partly filled, and no run started from a Jahn–Teller distortion that alternates from ion to ion. So r²SCAN+U could have missed a gap that needs such a distortion, or an order of the orbitals or charges.", "The crystal comes out as a metal with its U, which suits insulators: a U favours moments, and an order of charges or orbitals that would open a gap can be missed."]}, "run_times": {"this_property": ["r²SCAN single point (10 atoms, 196 k-points, spin-polarised, light settings): 31 s on 4 vCPUs (AMD EPYC).", "r²SCAN single point with exchange couplings (10 atoms, 11×11×11 k-mesh, spin-polarised): 11 min on 4 vCPUs (Intel Xeon).", "UppASD, classical Heisenberg Monte Carlo temperature scan with the model's ground state and spin waves (2 spins and 1,308 couplings per cell, supercells of some thousands of spins): 7.7 min on 2 vCPUs (AMD EPYC).", "Together these used 61 vCPU-minutes."]}}